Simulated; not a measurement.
{"formula": "Ti2Ir3Zn", "space_group": "P4/mmm", "property": "electric field gradients and quadrupole couplings", "method": {"name": "r²SCAN", "program": "dft", "known_error": "These runs use's own PAW data, which differ from the ground state's."}, "notes": ["The gradients are for atoms at rest. Vzz is the tensor's principal value of largest size. A coupling is the size of eQVzz/h, for the isotope's tabulated quadrupole moment Q (Stone, IAEA, INDC(NDS)-0833, 2021). A site's number counts its element's sites in the structure's order.", "Spin–orbit coupling is left out, which can move the gradients at and beside Ir. In our tests it moved some heavy elements' by next to nothing, and Bi's in Bi₂Se₃ by over half."], "caution": "Some of these results are doubtful; see the notes after them.", "structure": {"cell": {"a": 2.974, "c": 9.824}, "sites": [["Ti", "2g", 0, 0, 0.1758], ["Ir", "1c", 0.5, 0.5, 0], ["Ir", "2h", 0.5, 0.5, 0.3336], ["Zn", "1b", 0, 0, 0.5]], "relaxed_in": "r²SCAN", "starting_structure": "a calculated one from the Alexandria database"}, "values": {"sites": {"Ti": {"Vzz_1e21_V_per_m2": 0.66, "asymmetry": 0.0, "isotope": "49Ti", "quadrupole_coupling_size_MHz": 3.94, "highest_NQR_line_MHz": 0.843}, "Ir1": {"Vzz_1e21_V_per_m2": 10.0, "asymmetry": 0.0, "Vzz_axis": "along c", "isotope": "191Ir", "quadrupole_coupling_size_MHz": 198, "highest_NQR_line_MHz": 98.9}, "Ir2": {"Vzz_1e21_V_per_m2": 4.1, "asymmetry": 0.0, "Vzz_axis": "along c", "isotope": "191Ir", "quadrupole_coupling_size_MHz": 80.8, "highest_NQR_line_MHz": 40.4}, "Zn": {"Vzz_1e21_V_per_m2": -0.94, "asymmetry": 0.0, "isotope": "67Zn", "quadrupole_coupling_size_MHz": 2.76, "highest_NQR_line_MHz": 0.828}}}, "ground_state": {"method": "r²SCAN", "program": "dft", "energy_above_hull_meV_per_atom": 68, "magnetic_order": "none"}, "notes_on_the_results": {"notes": ["At Ir2, a coarser mesh of k-points changes the gradient by 9%.", "By Löwdin's projections in the DFT code, Ir1's d orbitals hold 8.01 electrons, and dxy + dx²−y² − (dxz + dyz)/2 − dz² is −0.11, with z along the axis of Vzz; Ir2's d orbitals hold 8.18 electrons, and dxy + dx²−y² − (dxz + dyz)/2 − dz² is −0.10, with z along the axis of Vzz. These counts move charge from anions to cations, so they compare only between sites with like neighbours, and to about 0.03 electron. A positive imbalance makes Vzz more positive, but uneven p orbitals, which aren't counted, often outweigh it.", "The gradient at Ir1 and Ir2 is less sure than the known error says.", "At Ti and Zn, a coarser mesh of k-points may change the gradient by up to a quarter, or by 0.04 × 10²¹ V/m² where it is small.", "The remaining notes are on the crystal's structure and ground state.", "Started from a learned potential's guess instead, DFT relaxes the crystal into another form, with space group P4/mmm and 14.48 Å³ per atom, which is 10 meV per atom lower, and which the energy above the hull doesn't count."]}, "run_times": {"this_property": ["r²SCAN single point with electric field gradients (6 atoms, 4,704 k-points): 38 s on 4 vCPUs (Intel Xeon).", "r²SCAN single point with electric field gradients on a coarser k-mesh as a check (6 atoms, 2,250 k-points): 33 s on 4 vCPUs (Intel Xeon).", "r²SCAN single point (6 atoms, 1,014 k-points): 18 s on 4 vCPUs (AMD EPYC).", "Together these used 5.9 vCPU-minutes."]}}